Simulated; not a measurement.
{"formula": "CuAu5Bi", "space_group": "P4/mmm", "property": "optical response and colour of a metal", "method": {"name": "r²SCAN", "program": "dft", "known_error": "In our tests on 21 metals, its reflectance near 633 nm missed the measured one by 4 percentage points in the median, but by 19 to 28 in copper, TiN and AuAl₂, and in an earlier test by 38 in VN."}, "notes": ["The spectrum is that of independent particles, without local fields or spin–orbit coupling. The free electrons' damping isn't calculated, but taken as 0.1 eV. The transitions between bands are smeared by 0.1 eV, and their lifetimes, which would smooth peaks and dips, are left out.", "A reflectance is a flat surface's at normal incidence, and the colour is that of its mirror reflection in daylight. They and ε are means over polarisations. The film is free-standing and has that mean ε, and the sunlight is AM1.5G. The sphere is far smaller than the wavelength, and a value for a range is a mean over photon energy.", "r²SCAN puts the filled d bands of Au too high, so any transitions from them begin too low, in a true metal by some tenths of an eV.", "The lowest plasmon is taken as the first energy at which ε₁ rises through zero with an ε₂ under 2, or under 5 if that zero is sharp."], "values": {"unscreened_plasma_energy_of_free_electrons_eV": 6.59, "least_unscreened_plasma_energy_over_polarisations_eV": 6.23, "polarisation_of_plasmon_and_onset": "along c", "lowest_plasmon_eV": null, "interband_onset_eV": null, "reflectance_percent": {"450 nm": 61, "550 nm": 69, "633 nm": 70, "650 nm": 71}, "permittivity_at_633_nm": {"ε1": -13, "ε2": 14}, "interband_ε2": {"0.5 eV": 102, "0.75 eV": 62, "1 eV": 39, "1.25 eV": 27, "1.5 eV": 18, "2 eV": 14, "3 eV": 8.3, "5 eV": 4.7}, "plasmonic_quality_−ε1/ε2_at_633_nm": 0.91, "colour_CIELAB": {"L*": 86, "a*": -1, "b*": 6, "C*": 6}, "sunlight_absorbed_by_an_opaque_piece_percent": 25, "daylight_through_a_10_nm_film_percent": 28, "width_of_hyperbolic_range_eV": 0.0, "absorption_of_a_small_sphere_in_water_um2_per_um3": {"400 to 700 nm": 20, "700 to 1350 nm": 2.8}, "mean_interband_ε2_from_800_to_2500_nm": 44}, "structure": {"cell": {"a": 3.978, "c": 8.659}, "sites": [["Cu", "1a", 0, 0, 0], ["Au", "1c", 0.5, 0.5, 0], ["Au", "4i", 0, 0.5, 0.2349], ["Bi", "1d", 0.5, 0.5, 0.5]], "relaxed_in": "r²SCAN", "starting_structure": "a calculated one from the Alexandria database"}, "ground_state": {"method": "r²SCAN", "program": "dft", "energy_above_hull_meV_per_atom": 70, "magnetic_order": "none"}, "notes_on_the_results": {"notes": ["The free electrons' plasma energy is 6.59 eV (6.2 across c and 7.3 along c). The plasmon is given for light polarised along c, where the crystal conducts best. That polarisation's ε₁ first rises through zero at 8.32 eV, but with an ε₂ of 2.3 that is too damped to count as a plasmon. With such a loss a zero counts only if its width is under a fifth of its energy, and this one's width is 5.73 eV. That polarisation has no plasmon up to 22 eV.", "For light polarised along c, the ε₂ of the transitions between bands is already over 1 at 0.3 eV, the lowest energy that is looked at, so no onset is given.", "At 633 nm, by axis, ε is −9.7 + 15i across c and −19 + 12i along c. Depending on the polarisation, it reflects 65% across c and 80% along c, a contrast of 15 points.", "The absorption of a small sphere of it in water has no strong, clear peak between 0.5 and 5 eV, but rises to 98 μm² per μm³ by 5 eV. The sphere's plasmon needs ε₁ near −3.5 and a small ε₂.", "From 7.62 eV to 8 eV, the highest that is looked at, ε₁ is negative for one polarisation and positive for another, and that is the widest of several such stretches. But to count as hyperbolic it has to be larger in size than ε₂ in both, and no such range is 0.05 eV wide. Within that stretch it comes nearest at 7.88 eV, where ε is 0.08 + 3.1i across c and −0.30 + 2.3i along c."]}, "run_times": {"this_property": ["r²SCAN single point with independent-particle optics (7 atoms, 432 k-points, 108 bands, k·p interpolation between the k-points): 60 s on 4 vCPUs (AMD EPYC)."]}}